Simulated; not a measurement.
{"formula": "Cu2CdSnTe4", "space_group": "I-42m", "property": "point defect", "of": {"defect": "F on Te's site"}, "method": {"name": "r²SCAN+rVV10 supercell at one k-point, searched from several starting structures in PBEsol, corrected for its size, and set against HSE06's band edges", "program": "VASP 6.6.1, with our DFT code for the band edges and the permittivity, and pydefect 0.10.1 for the correction", "known_error": "Twenty donors' levels were 0.15 eV from measured ones on average, but the seven deeper than 0.1 eV were 0.4 off and the worst 1.4; formation energies were 0.5 eV off for Schottky and Frenkel pairs, nearly all in halides, and a like calculation of neutral oxygen vacancies was 0.8 eV off."}, "notes": ["Charges from +1 to −1 were calculated, in a supercell of 48 atoms whose images lie 11.6 Å apart. There, at one mean-value k-point, away from Γ, VASP relaxed nine defect structures with PBEsol, and then, with r²SCAN+rVV10, the best at each charge that the defect held. A relaxation stops, often at its first step in the second functional, once it is predicted to gain under 4 meV more in the first or 8 meV in the second, and that gain is counted. One that runs out of steps may have up to 50 meV left. The size correction (after Kumagai and Oba) uses a static permittivity of 12.9 to 13.7 by axis, from our DFT code's perturbation theory with r²SCAN. That functional gives this crystal a direct gap of only 0.21 eV, so the permittivity is a rough one, from a coarse k-mesh that avoids the points of high symmetry.", "F₂ is taken as no richer than at 1000 K and 1 bar, and all else is at 0 K.", "Only the nearest neighbours are listed, so longer bonds may be left out.", "The remaining notes are on the crystal's structure and ground state.", "r²SCAN+rVV10 puts Cu's and Ag's filled d levels too high, so such a compound's gap is typically 0.6 to 1.1 eV too narrow, and can close.", "With spin–orbit coupling a gap in r²SCAN+rVV10 is usually too narrow, so it needn't be nearer the real one than the gap without."], "values": {"host_band_gap_eV": 0.71, "stable_charges": [1, -1], "transition_levels": [{"charges": "+1/-1", "above_valence_band_eV": 0.34, "below_conduction_band_eV": 0.36}], "formation_energy_with_fermi_level_at_valence_band_top_eV": {"+1": 1.35, "0": 1.89, "-1": 2.04}, "formation_energy_with_fermi_level_in_mid_gap_eV": 1.68, "growth_for_these_energies": {"favours_the_defect": "most", "chemical_potentials_from_elements_at_0_K_eV": {"F": -3.49, "Te": -0.22}, "in_equilibrium_with": ["the phases into which the crystal would decompose, in its place", "elemental Cu", "solid CdTe from the Materials Project", "solid Cu₅Sn₂Te₇ from the Materials Project", "solid SnF₂ from the Materials Project"]}, "capture_of_a_carrier": {"charge_before": 0, "captures": "hole", "zero_phonon_line_eV": 0.54, "relaxation_energy_eV": 0.32, "mean_phonon_energy_meV": 15, "huang_rhys_factor": 21.6, "classical_barrier_to_nonradiative_capture_eV": 0.04, "emission_peak_if_radiative_eV": null, "emission_width_at_300_K_eV": null}}, "structure": {"cell": {"a": 6.218, "c": 12.299}, "sites": [["Cu", "4d", 0, 0.5, 0.25], ["Cd", "2a", 0, 0, 0], ["Sn", "2b", 0, 0, 0.5], ["Te", "8i", 0.2479, 0.2479, 0.358]], "relaxed_in": "r²SCAN+rVV10", "starting_structure": "a calculated one from the Materials Project"}, "ground_state": {"method": "r²SCAN+rVV10", "program": "our DFT code", "energy_above_hull_meV_per_atom": 12, "magnetic_order": "none"}, "notes_on_the_results": {"notes": ["Aligned by the mean electrostatic potential, HSE06's valence-band top lies 0.39 eV below r²SCAN+rVV10's, and its conduction-band bottom 0.12 eV above r²SCAN+rVV10's, whose gap is 0.19 eV with the supercell's settings. Spin–orbit coupling is left out, and may narrow that gap by up to a few tenths of an eV. Unless it is said below, a deep level stays put while those edges move, so its depth changes by that edge's shift.", "The level (+1/−1) takes more than one electron at once (negative U), and there the charge 0 lies 0.20 eV higher.", "At a charge of +1, it has 1 Sn at 2.05 Å and 1 Cd at 2.40 Å, where Te had 2 Cu at 2.57 Å, 1 Sn at 2.79 Å and 1 Cd at 2.82 Å (of which 2 Cu are now 3.94 Å away), and lies 1.2 Å off the site. At a charge of −1, it has 1 Cu at 2.07 Å, 1 Cd at 2.20 Å and 1 Sn at 2.79 Å, where Te had 2 Cu at 2.57 Å, 1 Sn at 2.79 Å and 1 Cd at 2.82 Å (of which 1 Cu is now 3.86 Å away), and lies 1.0 Å off the site.", "These energies put the crystal 12 meV per atom above its competing phases of other formulas, which is within the functional's error, so it is taken as level with them, which narrows the chemical potentials' range or fixes them.", "At a charge of 0 the defect can capture a hole from the valence-band top, which frees 0.54 eV. The atoms then move, by 7.9 amu^½ Å in mass-weighted distance, and give 0.32 eV to phonons, so the emission peaks at 0.22 eV. By the forces that set off that motion, the phonons' mean energy is 15 meV, and so the Huang–Rhys factor is 22. That makes the band 0.16 eV wide at half its height in the cold, and 0.31 eV at 300 K. The two states' parabolas cross 0.04 eV up, which is the classical barrier to capture without light. Any error in HSE06's gap passes into these energies. This capture is at the level (+1/0), 0.54 eV above the valence-band top and 0.16 eV below the conduction-band bottom. That isn't among the levels above, since the state at a charge of 0 misses being stable by 0.20 eV where it comes nearest. In that state, with one unpaired electron and 50% of the atoms' spin on one Sn and two Te, it has 1 Sn at 2.16 Å and 1 Cd at 2.22 Å, where Te had 2 Cu at 2.57 Å, 1 Sn at 2.79 Å and 1 Cd at 2.82 Å (of which 2 Cu are now 3.76 to 3.85 Å away), and lies 1.0 Å off the site. Stiff modes rule the phonons' mean energy, so the Huang–Rhys factor is a lower bound. By these energies so much of what the capture frees goes to phonons that it would hardly give light, so its peak and width are only for information. In our tests in GaN, this method's emission peaks were 0.15 to 0.9 eV too low."]}, "run_times": {"this_property": ["Our DFT code, r²SCAN single point, 2 runs (8 atoms): 9 s (36 k-points) and 13 s (144 k-points) on 4 vCPUs (AMD EPYC).", "Our DFT code, r²SCAN single point with band energies, 4 runs (8 atoms): from 9 s (5×5×5 k-mesh, bands at 3 k-points) to 23 s (5×5×5 k-mesh, bands at 61 k-points) on 4 vCPUs (AMD EPYC), summing to 54 s.", "Our DFT code, HSE06 single point with band energies, 2 runs (8 atoms, 75 k-points): 79 s (bands at 2 k-points) and 1.8 min (bands at 3 k-points) on 16 vCPUs (AMD EPYC).", "Our DFT code, HSE06 single point (8 atoms, 75 k-points): 40 s on 16 vCPUs (AMD EPYC).", "Our DFT code, r²SCAN DFPT permittivity and Born charges with their ground state (8 atoms, 32 k-points): 8.8 min on 4 vCPUs (AMD EPYC).", "Our DFT code, r²SCAN DFPT Γ-point phonons with their ground state (8 atoms, 32 k-points): 29 min on 4 vCPUs (AMD EPYC).", "pydefect, finite-size charge corrections, 10 runs: 2 to 3 s each on 4 vCPUs (AMD EPYC), summing to 25 s.", "Its runs, timed or not, include those on the perfect crystal, and any on an element, but not those behind its hull of competing phases."]}}